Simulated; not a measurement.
{"formula": "Sr3Si5", "space_group": "Fdd2", "property": "Bader charges", "method": {"name": "r²SCAN, with Bader's analysis of the density", "program": "our DFT code", "known_error": "In our tests on over 100 crystals, our DFT code's and VASP's mean charges of an element differed by 0.01 e in the median, and by about 0.3 e at most, in perchlorates, where our DFT code's match a calculation with all the electrons."}, "notes": ["Sites are numbered by element in the order of the structure's list, and are given only where an element's atoms differ by 0.05 e or more.", "A Bader charge is not an oxidation state: in a salt it's usually smaller, and in an alloy it also counts how the atoms share the space.", "Our own script averages the atoms' charges, and gives any maximum of the density on a bond between two like atoms of a non-metal or metalloid to those atoms.", "Electrons between the atoms, as in an electride, count as an atom's unless the density has a maximum there."], "caution": "The crystal's structure or ground state is in some doubt; see the notes after the results.", "values": {"mean_charges_e": {"Sr": 1.37, "Si": -0.82}, "charges_of_unlike_sites_e": {"Si1": -0.73, "Si2": -0.9, "Si3": -0.79}, "mean_basin_volumes_Å3": {"Sr": 20.0, "Si": 29.0}}, "structure": {"cell": {"a": 6.149, "b": 18.677, "c": 14.27}, "sites": [["Sr", "8a", 0, 0, 0], ["Sr", "16b", 0.0311, 0.1699, 0.5061], ["Si", "8a", 0, 0, 0.5818], ["Si", "16b", 0.0307, 0.1585, 0.0829], ["Si", "16b", 0.0301, 0.1696, 0.9177]], "relaxed_in": "r²SCAN", "starting_structure": "a calculated one from the Alexandria database"}, "ground_state": {"method": "r²SCAN", "program": "our DFT code", "energy_above_hull_meV_per_atom": 29, "magnetic_order": "none"}, "notes_on_the_results": {"notes": ["The remaining notes are on the crystal's structure and ground state.", "Another structure of this formula, one built by analogy with a form of Yb₃Si₅, in space group P-62m, lies 17 meV per atom below the crystal.", "The ground state's bands, in r²SCAN, touch or overlap only slightly, and that functional can close a real gap."]}, "run_times": {"this_property": ["Our DFT code, r²SCAN single point with Bader charges (16 atoms, 240 k-points): 29 s on 16 vCPUs (Intel Xeon)."]}}